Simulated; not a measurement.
{"formula": "ZrCuAu2Zn2", "space_group": "P-3m1", "property": "relaxed structure and formation energy", "method": {"name": "r²SCAN", "program": "our DFT code", "known_error": "On alloys and other crystals with few anions or none in our tests, it missed measured formation enthalpies by 0.05 eV per atom and volumes by 1.5% on average. Its competing phases and elements may have used any of our builds. Put on one zero, their energies agreed within 0.13 meV per atom in nine of ten, but about one magnetic run in fifty ended in another state."}, "notes": ["A learned potential took the relaxation's first steps, and DFT finished it. No distortion of lower symmetry was looked for, except any that an order of spins or orbitals brings, so the crystal may be unstable against one.", "The values with spin–orbit coupling rest on a further run, with no atom moved. All the others leave it out. In our tests on six compounds, our DFT code and VASP differed by 0.01 eV per atom on average in the coupling's effect on the formation energy.", "The hull is built from a list of measured and predicted phases of these elements, in the same method. Most of those were relaxed by a learned potential and then loosely by DFT, which in a few left the potential's cell as it was.", "In our tests the cohesive energies of 22 transition metals missed by 0.4 eV per atom on average, and a compound carries its elements' errors in proportion.", "The states at the Fermi level are averaged over about 0.1 eV.", "The formation energy is relative to ω-Zr (lower in r²SCAN than its usual form), fcc Cu, fcc Au and hcp Zn.", "Our list of phases has no other structure of this formula, so none was compared."], "values": {"formation_energy_eV_per_atom": -0.322, "energy_above_hull_meV_per_atom": 59, "cohesive_energy_eV_per_atom": 3.55, "band_gap_eV": 0.0, "states_at_fermi_level_per_eV_per_atom": 0.57, "unenhanced_sommerfeld_coefficient_mJ_per_K2_per_mol_of_atoms": 1.35, "density_g_per_cm3": 11.46, "volume_Å3_per_atom": 16.41, "magnetic_order": "none", "formation_energy_with_spin_orbit_eV_per_atom": -0.345, "band_gap_with_spin_orbit_eV": 0.0, "states_at_fermi_level_with_spin_orbit_per_eV_per_atom": 0.57, "dimensions_of_bonding": 3, "is_polar": false, "nearest_neighbours_Å": {"Au–Zn": 2.56, "Cu–Zn": 2.77, "Zr–Au": 2.91}, "neighbours": {"Zr": "6 Au at 2.91 Å, 2 Cu at 2.97 Å and 6 Zn at 3.12 Å", "Cu": "6 Zn at 2.77 Å, 6 Au at 2.95 Å and 2 Zr at 2.97 Å", "Au": "5 Zn (3 at 2.56, 1 at 2.66 and 1 at 3.27 Å), 3 Zr at 2.91 Å and 3 Cu at 2.95 Å", "Zn": "5 Au (3 at 2.56, 1 at 2.66 and 1 at 3.27 Å), 3 Cu at 2.77 Å and 3 Zr at 3.12 Å"}, "shortest_distances_of_other_pairs_Å": {"Zn–Zn": 3.39, "Au–Au": 3.83}, "lowest_mixture_of_other_formulas": [{"formula": "Cu5Zn8", "space_group": "I-43m", "share_of_atoms": 0.433, "formation_energy_eV_per_atom": -0.126, "structure_is_from": "the Materials Project"}, {"formula": "ZrAu2", "space_group": "I4/mmm", "share_of_atoms": 0.3, "formation_energy_eV_per_atom": -0.637, "structure_is_from": "the Materials Project"}, {"formula": "ZrAu2Zn", "space_group": "Fm-3m", "share_of_atoms": 0.267, "formation_energy_eV_per_atom": -0.507, "structure_is_from": "the Materials Project"}], "energy_above_that_mixture_meV_per_atom": 59}, "structure": {"cell": {"a": 4.378, "c": 5.93}, "sites": [["Zr", "1a", 0, 0, 0], ["Cu", "1b", 0, 0, 0.5], ["Au", "2d", "1/3", "2/3", 0.2425], ["Zn", "2d", "1/3", "2/3", 0.6903]], "relaxed_in": "r²SCAN", "before_relaxation": {"source": "a calculated one from the Alexandria database", "space_group": "P-3m1", "cell": {"a": 4.464, "c": 5.888}, "sites": [["Zr", "1a", 0, 0, 0], ["Cu", "1b", 0, 0, 0.5], ["Au", "2d", "1/3", "2/3", 0.2393], ["Zn", "2d", "1/3", "2/3", 0.6991]]}}, "notes_on_the_results": {"notes": ["No lower state came from starting with parallel or opposed spins."]}, "run_times": {"relaxation_and_ground_state": ["The learned potential PET-MAD, first guess at the structure, which DFT may not use (6 atoms): 16 s on 4 vCPUs (AMD EPYC).", "Our DFT code, r²SCAN single point, 7 runs: from 7 s (6 atoms, 384 k-points, light settings) to 16 s (12 atoms, 192 k-points, spin-polarised, light settings) on 4 vCPUs (AMD EPYC), summing to 78 s.", "Our DFT code, r²SCAN single point, 2 runs (12 atoms, 192 k-points, spin-polarised, light settings): 13 to 17 s each on 16 vCPUs (AMD EPYC).", "Our DFT code, r²SCAN relaxation (6 atoms, 525 k-points, 6 steps): 17 s on 4 vCPUs (AMD EPYC).", "Our DFT code, r²SCAN single point with band energies (6 atoms, 486 k-points, bands at 231 k-points): 16 s on 4 vCPUs (AMD EPYC).", "Our DFT code, r²SCAN single point with density of states (6 atoms, 240 k-points, 1,920-point k-mesh for the density of states): 10 s on 4 vCPUs (AMD EPYC).", "Our DFT code, r²SCAN+SOC single point with density of states (6 atoms, 240 k-points, 1,920-point k-mesh for the density of states): 17 s on 16 vCPUs (AMD EPYC).", "Together these used 22 vCPU-minutes."]}}